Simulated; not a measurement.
{"material": "amorphous SiO₂/largely crystalline HfO₂ with an oxide layer of 75% Al and 25% W", "family": "dipole layers between amorphous silica and largely crystalline hafnia", "design": {"dopant": "W", "codopant": "Al", "share": 75}, "added_cations_1e14_per_cm2": {"Al": 5.44, "W": 1.81}, "method": "Learned potentials made this structure. NEP89 quenched the two films, and PET-MAD relaxed them, and then, with every mass set to 25 u, melted the middle of the stack at 5000 K, held it at 3200 K for 4.5 ps, cooled it to 1400 K in 9 ps and then to 100 K, and relaxed it. r²SCAN at 500 eV (PAW, Γ point, dipole correction) then relaxed it for up to 12 steps, towards 0.12 eV/Å. Atoms tagged 0 stayed where the potentials put them, and those tagged 2 moved as one body. The undoped stacks' and crystalline oxides' values were calculated beforehand in the DFT code, with the same PAW files. A threshold shift is the vacuum step of a blank, which is the same stack with a layer of HfO₂, less this stack's.", "check_against_measurements": "This method missed its check: for six elements, differences between mean shifts were 0.32 V off, where 0.25 was allowed and predicting no change gives 0.44. That supports a large change's direction, and not its size. The other quantities are unchecked. Measured with Al alone, in other stacks: +40 mV for each 10¹⁴/cm² (Suarez-Segovia et al., IEEE Electron Device Letters), and +0.12 V for 0.56 nm of its oxide (Zheng et al., IEEE Transactions on Electron Devices, 2022). No measured shift was compared for W.", "limits": "There is no silicon channel, gate metal or fixed charge, and the layer was put at the interface by hand. The potentials have no explicit long-range electrostatics. PET-MAD's energies favour large dipoles more than r²SCAN's do, so it probably exaggerates differences between layers. The slab's free faces can set its gap. The melt's height is fixed by an assumed volume for each oxide, which the added thickness mostly repeats.", "note": "This is one small glass. Its step scatters from glass to glass by 0.6 to 1.2 V, depending on the layer, so only the mean of many is a prediction. A state's shares are as the DFT code divides it among the atoms, and another division would give other shares.", "zero_of_the_shifts": "The blank only adds HfO₂ to HfO₂, which should shift nothing, yet its vacuum step lies 0.26 ± 0.05 V from that of the stack with no layer, for an unknown cause. So the zero of these shifts is unsure by about that much, and those from the blank were mostly more negative than the measured ones.", "threshold_shift_of_all_cells_V": {"mean": 0.065, "standard_error": 0.077, "cells": 125, "mean_from_the_stack_with_no_layer": 0.329}, "r2SCAN": {"vacuum_step_hafnia_less_silica_eV": -1.439, "slab_gap_eV": 3.471, "highest_filled_state_shares": {"O": 0.95, "Si": 0.0, "Hf": 0.05, "W": 0.0, "Al": 0.0}, "lowest_empty_state_shares": {"O": 0.4, "Si": 0.02, "Hf": 0.0, "W": 0.57, "Al": 0.02}, "threshold_shift_V": -0.564, "largest_force_left_eV_per_angstrom": 0.111, "dopants": {"Al": {"effective_coordination_number": 4.08, "oxygen_bond_angstrom": 1.786, "share_of_its_oxygens_on_Si": 0.26, "share_of_its_oxygens_on_Hf": 0.65}, "W": {"effective_coordination_number": 4.85, "oxygen_bond_angstrom": 1.845, "share_of_its_oxygens_on_Si": 0.4, "share_of_its_oxygens_on_Hf": 0.3}}, "Si_O_Si_bridges": 42, "oxygens_on_one_Si": 12, "O_O_bonds": 0}, "structure_from_the_learned_potentials": {"cell_angstrom": [10.5, 10.5, 30.0], "elements": "O O Si O Si Si Si O O O O Si O O O O O O O Si O Si O Si O Si Si O O Si O Si O O O O O Si O O Si O Si Si O O Si O O O O Si Si O O O Si O Si O O O O O O O O Si O Si Si O Hf O O Hf O Hf O O Hf O Hf O O O O O Hf Hf O O Hf O O O O Hf O O Hf O O O O O O O Hf Hf O O O O Hf O Hf O Hf Hf O O Hf Hf Hf O O Hf O O Hf O Hf O O O O Hf O Hf O O O O W O O O W O O Al Al O O O Al O O Al O O O O O Al Al", "tags": "01110001101101101001010101101101101111000100010111111011000110001001110122111111122221211221121121211211112212212122222112221121222221112211212111111111111111111111111", "positions_angstrom": [[1.367, 3.552, 9.387], [0.473, 3.825, 14.42], [6.895, 4.83, 9.962], [5.936, 5.493, 11.126], [2.68, 0.043, 7.592], [1.785, 3.06, 7.891], [7.221, 2.867, 6.276], [3.999, 0.4, 12.321], [0.094, 7.597, 11.945], [1.906, 1.447, 7.824], [6.457, 9.624, 11.665], [3.987, 9.253, 12.514], [5.672, 4.278, 8.979], [6.025, 4.414, 18.036], [5.032, 8.654, 13.591], [3.459, 10.0, 8.938], [4.927, 3.055, 12.047], [0.466, 3.497, 6.966], [2.461, 7.602, 8.918], [8.162, 2.497, 11.785], [6.526, 1.433, 5.875], [9.243, 6.757, 16.021], [8.234, 2.994, 7.628], [6.842, 0.233, 10.518], [9.153, 5.465, 6.898], [9.49, 6.802, 12.886], [7.105, 0.847, 14.174], [6.089, 9.77, 7.109], [5.509, 1.116, 10.389], [4.361, 1.663, 11.376], [8.081, 5.749, 9.217], [0.001, 9.108, 11.283], [9.655, 2.699, 12.327], [5.876, 3.805, 6.489], [9.651, 7.013, 14.466], [0.561, 10.138, 12.46], [1.405, 3.894, 12.01], [2.274, 3.59, 10.71], [10.291, 7.312, 8.211], [7.688, 7.738, 7.686], [4.943, 3.433, 7.8], [7.827, 9.948, 13.752], [8.811, 6.591, 8.019], [9.366, 3.856, 6.746], [3.839, 0.305, 6.444], [3.839, 8.493, 11.085], [5.399, 0.698, 6.841], [3.44, 4.718, 10.694], [9.65, 5.244, 12.544], [7.985, 7.433, 12.617], [2.597, 9.062, 13.34], [4.032, 4.987, 14.722], [0.057, 3.926, 12.888], [5.242, 8.067, 8.899], [7.675, 3.72, 10.856], [7.313, 2.072, 13.144], [3.756, 8.474, 9.47], [8.5, 3.417, 5.356], [6.584, 8.789, 8.276], [2.978, 2.118, 10.684], [4.233, 5.353, 13.152], [1.533, 9.385, 7.296], [3.312, 3.668, 7.589], [7.314, 9.8, 9.325], [1.95, 2.307, 17.064], [0.505, 9.265, 9.688], [5.182, 1.82, 8.031], [7.764, 9.019, 12.41], [5.484, 0.66, 14.425], [4.671, 4.68, 11.764], [1.046, 8.33, 8.474], [8.064, 1.224, 10.817], [8.558, 9.658, 23.109], [5.06, 0.593, 24.636], [2.642, 0.729, 14.986], [9.894, 6.939, 20.852], [8.858, 1.908, 20.187], [3.559, 0.475, 20.609], [8.647, 10.069, 20.992], [0.95, 10.207, 17.849], [10.271, 3.39, 20.364], [10.306, 5.526, 22.828], [1.554, 4.407, 23.113], [3.308, 0.27, 22.825], [3.306, 5.517, 22.818], [8.881, 0.334, 17.839], [10.308, 0.275, 22.817], [4.707, 1.136, 16.742], [0.533, 3.876, 16.412], [6.808, 6.993, 24.21], [1.556, 0.592, 24.638], [3.577, 9.084, 16.134], [2.858, 0.391, 17.281], [1.553, 3.034, 24.588], [6.538, 1.857, 18.798], [1.045, 8.813, 15.39], [5.053, 3.035, 24.591], [6.257, 8.066, 20.206], [3.306, 2.991, 22.631], [5.193, 1.714, 20.913], [5.055, 3.15, 19.383], [8.555, 5.846, 24.644], [9.369, 8.125, 16.839], [1.516, 6.694, 20.648], [1.803, 9.8, 20.943], [0.975, 1.668, 19.819], [10.306, 8.249, 22.631], [6.807, 8.247, 22.627], [7.088, 0.904, 20.564], [10.308, 6.996, 24.216], [5.057, 5.844, 24.633], [1.888, 7.621, 17.749], [10.308, 2.999, 22.63], [3.51, 9.805, 18.919], [3.308, 6.99, 24.206], [3.307, 8.243, 22.622], [10.309, 1.742, 24.211], [6.809, 0.274, 22.82], [6.808, 1.74, 24.215], [10.083, 0.182, 19.553], [3.46, 1.792, 19.053], [8.558, 0.592, 24.637], [1.557, 9.657, 23.109], [3.308, 1.74, 24.215], [3.181, 5.412, 20.546], [1.585, 4.172, 21.069], [8.557, 8.287, 24.583], [2.329, 8.252, 19.676], [5.056, 8.285, 24.58], [8.559, 3.034, 24.585], [5.057, 4.402, 23.112], [6.808, 5.522, 22.821], [8.558, 4.409, 23.115], [0.008, 8.447, 19.417], [7.671, 1.139, 15.68], [3.291, 4.236, 18.928], [1.559, 8.286, 24.582], [5.058, 9.656, 23.109], [5.044, 9.647, 21.064], [6.735, 0.271, 17.424], [1.559, 5.845, 24.639], [6.612, 7.013, 18.562], [6.802, 2.995, 22.634], [7.704, 6.218, 16.215], [1.296, 10.098, 14.239], [4.094, 7.198, 20.066], [2.884, 5.948, 15.374], [4.495, 6.786, 17.285], [6.099, 5.959, 17.144], [10.268, 5.679, 16.612], [8.077, 7.459, 20.632], [5.058, 9.369, 15.172], [3.065, 7.37, 16.426], [9.528, 2.799, 16.653], [3.813, 3.382, 14.867], [6.71, 9.801, 19.226], [4.193, 1.742, 15.112], [10.426, 0.614, 14.988], [5.446, 5.292, 15.482], [9.361, 1.15, 16.293], [6.311, 9.228, 16.338], [0.591, 3.951, 18.622], [8.926, 9.402, 11.344], [4.968, 4.478, 20.929], [9.17, 4.994, 20.768], [2.024, 2.881, 18.754], [0.361, 8.541, 17.546]]}, "structure_after_r2SCAN": {"cell_angstrom": [10.5, 10.5, 30.0], "elements": "O O Si O Si Si Si O O O O Si O O O O O O O Si O Si O Si O Si Si O O Si O Si O O O O O Si O O Si O Si Si O O Si O O O O Si Si O O O Si O Si O O O O O O O O Si O Si Si O Hf O O Hf O Hf O O Hf O Hf O O O O O Hf Hf O O Hf O O O O Hf O O Hf O O O O O O O Hf Hf O O O O Hf O Hf O Hf Hf O O Hf Hf Hf O O Hf O O Hf O Hf O O O O Hf O Hf O O O O W O O O W O O Al Al O O O Al O O Al O O O O O Al Al", "tags": "01110001101101101001010101101101101111000100010111111011000110001001110122111111122221211221121121211211112212212122222112221121222221112211212111111111111111111111111", "positions_angstrom": [[1.367, 3.552, 9.387], [0.616, 3.868, 14.395], [6.912, 4.824, 9.943], [5.987, 5.505, 11.111], [2.68, 0.043, 7.592], [1.785, 3.06, 7.891], [7.221, 2.867, 6.276], [4.067, 0.414, 12.272], [0.211, 7.66, 11.929], [1.906, 1.447, 7.824], [6.568, 9.682, 11.688], [4.071, 9.271, 12.501], [5.672, 4.278, 8.979], [6.291, 4.512, 17.925], [5.149, 8.707, 13.566], [3.459, 10.0, 8.938], [4.95, 3.09, 12.054], [0.466, 3.497, 6.966], [2.461, 7.602, 8.918], [8.275, 2.528, 11.722], [6.526, 1.433, 5.875], [9.501, 6.856, 15.997], [8.234, 2.994, 7.628], [6.941, 0.269, 10.519], [9.153, 5.465, 6.898], [9.636, 6.871, 12.89], [7.272, 0.923, 14.135], [6.089, 9.77, 7.109], [5.628, 1.183, 10.397], [4.438, 1.693, 11.35], [8.081, 5.749, 9.217], [0.097, 9.169, 11.297], [9.751, 2.771, 12.285], [5.876, 3.805, 6.489], [9.887, 7.148, 14.445], [0.711, 10.208, 12.435], [1.521, 3.884, 12.004], [2.338, 3.602, 10.671], [10.291, 7.312, 8.211], [7.688, 7.738, 7.686], [4.943, 3.433, 7.8], [7.975, 10.008, 13.752], [8.811, 6.591, 8.019], [9.366, 3.856, 6.746], [3.839, 0.305, 6.444], [3.877, 8.499, 11.083], [5.399, 0.698, 6.841], [3.487, 4.749, 10.657], [9.786, 5.31, 12.558], [8.114, 7.481, 12.651], [2.704, 9.069, 13.363], [4.231, 5.093, 14.696], [0.169, 3.973, 12.872], [5.242, 8.067, 8.899], [7.726, 3.725, 10.805], [7.421, 2.118, 13.071], [3.756, 8.474, 9.47], [8.5, 3.417, 5.356], [6.584, 8.789, 8.276], [3.076, 2.145, 10.608], [4.304, 5.43, 13.112], [1.533, 9.385, 7.296], [3.312, 3.668, 7.589], [7.314, 9.8, 9.325], [2.247, 2.426, 17.03], [0.505, 9.265, 9.688], [5.182, 1.82, 8.031], [7.875, 9.063, 12.425], [5.65, 0.732, 14.364], [4.708, 4.712, 11.741], [1.046, 8.33, 8.474], [8.192, 1.246, 10.76], [8.931, 9.785, 23.044], [5.433, 0.721, 24.571], [2.849, 0.838, 14.917], [10.239, 7.064, 20.798], [9.17, 2.027, 20.118], [3.92, 0.59, 20.561], [8.973, 10.182, 20.925], [1.254, 10.315, 17.831], [10.598, 3.507, 20.308], [10.678, 5.653, 22.762], [1.926, 4.534, 23.048], [3.681, 0.397, 22.759], [3.679, 5.645, 22.753], [9.161, 0.448, 17.748], [10.681, 0.402, 22.751], [4.964, 1.251, 16.684], [0.808, 3.98, 16.381], [7.181, 7.121, 24.144], [1.929, 0.719, 24.572], [3.794, 9.207, 16.096], [3.138, 0.51, 17.266], [1.926, 3.161, 24.522], [6.83, 1.943, 18.733], [1.206, 8.996, 15.447], [5.426, 3.163, 24.526], [6.601, 8.164, 20.112], [3.678, 3.119, 22.566], [5.531, 1.853, 20.871], [5.372, 3.277, 19.325], [8.928, 5.973, 24.578], [9.604, 8.201, 16.855], [1.859, 6.83, 20.608], [2.161, 9.927, 20.89], [1.274, 1.798, 19.738], [10.679, 8.376, 22.565], [7.18, 8.374, 22.561], [7.401, 1.002, 20.499], [10.68, 7.123, 24.15], [5.43, 5.972, 24.567], [2.15, 7.728, 17.687], [10.681, 3.126, 22.564], [3.846, 9.928, 18.869], [3.681, 7.118, 24.141], [3.68, 8.37, 22.557], [10.681, 1.869, 24.146], [7.182, 0.402, 22.754], [7.181, 1.867, 24.149], [10.381, 0.319, 19.47], [3.765, 1.924, 19.032], [8.931, 0.72, 24.572], [1.93, 9.784, 23.043], [3.68, 1.868, 24.15], [3.529, 5.557, 20.483], [1.938, 4.294, 20.999], [8.929, 8.415, 24.517], [2.622, 8.39, 19.591], [5.429, 8.413, 24.515], [8.932, 3.161, 24.519], [5.429, 4.53, 23.047], [7.181, 5.649, 22.756], [8.93, 4.536, 23.049], [0.327, 8.566, 19.366], [7.88, 1.28, 15.608], [3.616, 4.371, 18.873], [1.932, 8.413, 24.516], [5.431, 9.784, 23.043], [5.442, 9.792, 20.993], [7.005, 0.363, 17.363], [1.932, 5.972, 24.573], [6.898, 7.096, 18.478], [7.175, 3.123, 22.568], [7.969, 6.296, 16.126], [1.478, 10.214, 14.221], [4.407, 7.345, 19.986], [3.091, 6.04, 15.378], [4.78, 6.927, 17.191], [6.364, 6.064, 17.042], [10.548, 5.785, 16.56], [8.413, 7.542, 20.556], [5.257, 9.473, 15.12], [3.324, 7.48, 16.383], [9.795, 2.923, 16.668], [4.027, 3.495, 14.876], [7.061, 9.886, 19.138], [4.397, 1.851, 15.071], [10.618, 0.775, 14.909], [5.679, 5.42, 15.375], [9.57, 1.311, 16.219], [6.536, 9.348, 16.258], [0.915, 4.104, 18.576], [9.025, 9.457, 11.36], [5.32, 4.623, 20.856], [9.499, 5.094, 20.759], [2.348, 3.033, 18.711], [0.637, 8.671, 17.446]]}, "run_times": ["melt and quench of 2 cells with the learned potential PET-MAD, 64 runs (167 atoms): 2,477 to 5,431 s each on 4 vCPUs (AMD EPYC, Intel Xeon).", "r²SCAN relaxation, 128 runs (167 atoms): 90 to 1,024 s each on 16 vCPUs (AMD EPYC, Intel Xeon).", "HSE06 single point, 4 runs (167 atoms): 403 to 511 s each on 16 vCPUs (AMD EPYC)."]}